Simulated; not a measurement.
{"formula": "TlAmSe2", "space_group": "R-3m", "property": "band gap", "method": {"name": "HSE06, without phonons or spin–orbit coupling", "program": "dft", "known_error": "In our tests HSE06 gave no result for about one crystal in 500."}, "notes": ["The remaining notes are on the crystal's structure and ground state.", "Nearly all the compounds of Am from which the hull is built are copies of like elements' compounds, so a missing competing phase is likelier than usual.", "A partly filled 5f shell has several states in r²SCAN, and a calculation can end in one that is up to 0.1 eV per atom above the lowest, with another gap and another ranking of the magnetic orders. In our tests against measurement, r²SCAN bound trivalent americium too weakly, by about 0.8 eV for each Am atom, and tetravalent by 0.4. So it can make americium divalent where it really isn't.", "The ground state's moments on americium are the spins alone, without the orbital moments that spin–orbit coupling brings. In trivalent americium, the usual kind, the orbital moment cancels the spin, so americium may really have no moment.", "r²SCAN puts the filled 5f levels of americium too high and the empty ones too low, which can close a gap.", "r²SCAN+rVV10 can give a metal moments that are too large, or that the real one lacks, and can choose the wrong order."], "structure": {"cell": {"a": 4.266, "c": 22.515}, "sites": [["Tl", "3a", 0, 0, 0], ["Am", "3b", 0, 0, 0.5], ["Se", "6c", 0, 0, 0.2361]], "relaxed_in": "r²SCAN+rVV10", "starting_structure": "a guess, made by putting other elements into another crystal's structure, with its cell estimated from like compounds, by learned potentials and a fit to DFT's volumes"}, "values": {"band_gap_eV": null}, "ground_state": {"method": "r²SCAN+rVV10", "program": "dft", "energy_above_hull_meV_per_atom": 0, "band_gap_eV": 0.0, "band_gap_with_spin_orbit_eV": 0.0, "magnetic_order": "antiferromagnetic"}, "notes_on_the_results": {"notes": ["HSE06 gave no result. The run of HSE06 didn't finish."]}, "run_times": {"this_property": ["HSE06 single point with band energies, unfinished (8 atoms, 100 k-points, bands at 3 k-points, spin-polarised): 5.0 h on 16 vCPUs (Intel Xeon).", "PBEsol+U single point, 3 runs (8 atoms, 16 k-points, spin-polarised): 9 to 18 s each on 4 vCPUs (Intel Xeon), summing to 38 s.", "PBEsol+U search for the lowest filling of the orbitals (8 atoms, 16 k-points, spin-polarised, light settings): 39 s on 4 vCPUs (Intel Xeon).", "HSE06 single point with band energies, with its SCF unconverged, 2 runs (8 atoms, 100 k-points, bands at 3 k-points, spin-polarised): 64 s to 1.9 min each on 32 vCPUs (Intel Xeon).", "Together these used 82 vCPU-hours."]}}